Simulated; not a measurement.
{"formula": "LaH2", "space_group": "Fm-3m", "property": "relaxed structure and ground state", "method": {"name": "BEEF-vdW", "program": "VASP 6.6.1", "in_general": "The crystal is relaxed with density functional theory in VASP, a plane-wave PAW code, using BEEF-vdW, a nonlocal van der Waals functional that was trained on molecules, solids and surfaces, with spin. DFT starts from a learned potential's guess (PET-MAD or PET-OMat) where that lies near the starting structure, and from the starting structure too where the guess goes far. A few collinear magnetic orders are tried wherever a moment survives, and the relaxation keeps the starting symmetry unless such an order lowers it. All this is at 0 K, for perfectly ordered crystals, without zero-point energy, spin–orbit coupling or a Hubbard U. VASP gives the energies, forces and stresses, and our own optimiser moves the atoms and the cell, with the stress corrected for the finite cutoff."}, "structure": {"cell": {"a": 5.684}, "sites": [["La", "4a", 0, 0, 0], ["H", "8c", 0.25, 0.25, 0.25]], "relaxed_in": "BEEF-vdW", "starting_structure": "a measured one from the Crystallography Open Database", "before_relaxation": {"space_group": "Fm-3m", "cell": {"a": 5.658}, "sites": [["La", "4a", 0, 0, 0], ["H", "8c", 0.25, 0.25, 0.25]]}}, "values": {"volume_Å3_per_atom": 15.3, "density_g_per_cm3": 5.1, "formation_energy_eV_per_atom": -0.593, "band_gap_eV": 0.0, "magnetic_order": "none"}, "measured": ["Measured at an unlisted temperature: a = 5.658 Å (Zeitschrift für Physikalische Chemie (Frankfurt Am Main) 114, 45, 1979; COD 1538926). The relaxed volume is 1.4% larger."], "notes_on_the_results": {"notes": ["Relaxed LaH₂: space group Fm-3m, 3 atoms in the primitive cell, 15.30 Å³ per atom, 5.10 g/cm³", "Neighbours: La has 8 H at 2.46 Å and 12 La at 4.02 Å [LaH₈ cube]. H has 4 La at 2.46 Å.", "Formation energy: −0.593 eV per atom, from double hcp La (space group P6_3/mmc) and H₂ molecules.", "Magnetism: no moments. Weak ones appear on a coarse mesh of k-points, but not on the finest.", "Band gap (BEEF-vdW): none, so it is a metal. The density of states at the Fermi level, averaged over about 0.1 eV, is 0.35 per eV per atom."]}, "run_times": {"this_calculation": ["VASP, BEEF-vdW single point, 3 runs (3 atoms, light settings): from 17 s (8×8×8 k-mesh) to 7.7 min (8×8×8 k-mesh, spin-polarised) on 16 vCPUs, summing to 8.3 min.", "The learned potential PET-OMat, finite-difference Hessian to precondition DFT's relaxation, 4 runs (3 atoms): 8 to 11 s each on 4 vCPUs (AMD EPYC), summing to 37 s.", "VASP, BEEF-vdW relaxation, 4 runs (3 atoms, 3 steps): from 59 s (13×13×13 k-mesh) to 6.0 min (432 k-points, spin-polarised) on 16 vCPUs, summing to 10 min.", "VASP, BEEF-vdW single point with band energies (3 atoms, 1,024 k-points, bands at 96 k-points): 22 s on 16 vCPUs (Intel Xeon).", "Together these used 5.0 vCPU-hours."]}}